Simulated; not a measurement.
{"formula": "Ba3CaRe2N6", "space_group": "P-3m1", "property": "relaxed structure and formation energy", "method": {"name": "r²SCAN", "program": "dft", "known_error": "On compounds other than oxides and halides in our tests, it missed measured formation enthalpies by 0.06 eV per atom and volumes by 1.6% on average. Its competing phases and elements may have used any of our builds. Put on one zero, their energies agreed within 0.13 meV per atom in nine of ten, but about one magnetic run in fifty ended in another state."}, "notes": ["A learned potential took the relaxation's first steps, and DFT finished it. No distortion of lower symmetry was looked for, except any that an order of spins or orbitals brings, so the crystal may be unstable against one.", "The values with spin–orbit coupling rest on a further run, with no atom moved. All the others leave it out.", "The hull is built from a list of measured and predicted phases of these elements, in the same method. Most of those were relaxed by a learned potential and then loosely by DFT, which in a few left the potential's cell as it was.", "In our tests the cohesive energies of 22 transition metals missed by 0.4 eV per atom on average, and a compound carries its elements' errors in proportion.", "A label such as Ba1 counts that element's sites, in the structure's order.", "The formation energy is relative to bcc Ba, fcc Ca, hcp Re and N₂ molecules.", "Our list of phases has no other structure of this formula, so none was compared.", "The gap in r²SCAN is typically 20 to 30% too narrow, by our tests."], "structure": {"cell": {"a": 6.293, "c": 7.239}, "sites": [["Ba", "1a", 0, 0, 0], ["Ba", "2d", "1/3", "2/3", 0.292], ["Ca", "1b", 0, 0, 0.5], ["Re", "2d", "1/3", "2/3", 0.7604], ["N", "6i", 0.1725, 0.8275, 0.7163]], "relaxed_in": "r²SCAN", "before_relaxation": {"source": "a calculated one from the Alexandria database", "space_group": "P-3m1", "cell": {"a": 6.349, "c": 7.296}, "sites": [["Ba", "1a", 0, 0, 0], ["Ba", "2d", "1/3", "2/3", 0.2898], ["Ca", "1b", 0, 0, 0.5], ["Re", "2d", "1/3", "2/3", 0.7606], ["N", "6i", 0.1721, 0.8279, 0.7162]]}}, "values": {"formation_energy_eV_per_atom": -0.982, "energy_above_hull_meV_per_atom": 0, "cohesive_energy_eV_per_atom": 5.32, "band_gap_eV": 1.8, "gap_is_direct": true, "least_direct_gap_eV": 1.8, "density_g_per_cm3": 6.08, "volume_Å3_per_atom": 20.69, "magnetic_order": "none", "formation_energy_with_spin_orbit_eV_per_atom": -0.973, "band_gap_with_spin_orbit_eV": 1.75, "least_direct_gap_with_spin_orbit_eV": 1.75, "dimensions_of_bonding": 3, "is_polar": false, "nearest_neighbours_Å": {"Re–N": 1.78, "Ca–N": 2.45, "Ba–N": 2.78}, "neighbours": {"Ba1": "6 N at 2.78 Å", "Ba2": "9 N (6 at 3.15 and 3 at 3.54 Å) and 1 Re at 3.39 Å", "Ca": "6 N at 2.45 Å [CaN₆ octahedron, angles 83 to 97°]", "Re": "3 N at 1.78 Å [ReN₃, with angles of 117°]", "N": "1 Re at 1.78 Å, 1 Ca at 2.45 Å and 4 Ba (1 at 2.78, 2 at 3.15 and 1 at 3.54 Å)"}, "shortest_distances_of_other_pairs_Å": {"Ba–Ca": 3.62}, "lowest_mixture_of_other_formulas": [{"formula": "BaCaReN3", "space_group": "P6_3/mmc", "share_of_atoms": 0.5, "formation_energy_eV_per_atom": -0.982, "structure_is_from": "Alexandria"}, {"formula": "Ba3ReN4", "space_group": "Pbca", "share_of_atoms": 0.4, "formation_energy_eV_per_atom": -0.973, "structure_is_by_analogy": true}, {"formula": "BaReN3", "space_group": "Pbcm", "share_of_atoms": 0.083, "formation_energy_eV_per_atom": -0.698, "structure_is_from": "our own calculations"}, {"formula": "Re", "share_of_atoms": 0.017}], "energy_above_that_mixture_meV_per_atom": -44}, "notes_on_the_results": {"notes": ["Through its 6 N, Ba1 shares faces with 2 Ca, edges with 6 Ba, and corners with 6 Ba (Ba–N–Ba 167°) and 6 Re. Through its 9 N, Ba2 shares faces with 3 Ba, 3 Ca and 1 Re, edges with 3 Ba and 3 Re, and corners with 9 Ba. Through its 6 N, Ca shares faces with 8 Ba, and corners with 6 Re. Through its 3 N, Re shares a face with 1 Ba, edges with 3 Ba, and corners with 3 Ba and 3 Ca.", "The relaxed crystal is itself among the listed phases, one from Alexandria.", "No moments survive from a start with parallel spins.", "The band gap is direct, at A."]}, "run_times": {"relaxation_and_ground_state": ["The learned potential PET-MAD, first guess at the structure, which DFT may not use (12 atoms): 16 s on 4 vCPUs (AMD EPYC).", "r²SCAN single point, 3 runs (12 atoms): from 8 s (36 k-points) to 22 s (4×4×4 k-mesh, spin-polarised) on 4 vCPUs, summing to 47 s.", "r²SCAN relaxation (12 atoms, 4×4×4 k-mesh, 6 steps): 18 s on 4 vCPUs (Intel Xeon).", "r²SCAN single point with band energies, 2 runs (12 atoms, 4×4×4 k-mesh): 9 s (bands at 7 k-points) and 17 s (bands at 38 k-points) on 4 vCPUs (AMD EPYC).", "r²SCAN+SOC single point with band energies (12 atoms, 36 k-points, bands at 8 k-points): 7 s on 16 vCPUs (Intel Xeon).", "Together these used 9.0 vCPU-minutes."]}}